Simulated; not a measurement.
{"formula": "Pt2SnBi3", "space_group": "Pm", "property": "plasma frequency and Fermi velocity", "method": {"name": "r²SCAN+rVV10", "program": "The DFT code and BoltzTraP2 26.3.1", "known_error": "In our tests on 28 metals, its plasma frequencies missed the measured ones by 13% in the median and were mostly too high, most of all in the magnets Fe and FeSn, at 1.7 and 2.6 times the measured."}, "notes": ["BoltzTraP2 interpolated the bands from 2664 irreducible k-points. The sums over the Fermi surface are at 300 K, without spin–orbit coupling. The plasma frequency is Drude's, unscreened. All electrons are taken to have one mean free path λ, which isn't calculated. Correlations that make electrons heavier are left out."], "structure": {"cell": {"a": 5.571, "b": 4.038, "c": 6.805, "beta": 90.51}, "sites": [["Pt", "1a", 0, 0, 0], ["Pt", "1b", 0.4872, 0.5, 0.4896], ["Sn", "1a", 0.2134, 0, 0.3521], ["Bi", "1a", 0.7946, 0, 0.6247], ["Bi", "1b", 0.2842, 0.5, 0.8536], ["Bi", "1b", 0.7097, 0.5, 0.1335]], "relaxed_in": "r²SCAN+rVV10", "starting_structure": "a calculated one, made by putting other elements into a structure from the Materials Project or the Crystallography Open Database and relaxing it with the learned potential PET-OMat"}, "values": {"plasma_frequency_eV": 4.38, "rms_fermi_velocity_1e5_m_per_s": 8.26, "resistivity_times_mean_free_path_1e-16_ohm_m2": 21.9, "lowest_plasma_frequency_eV": 3.32, "highest_plasma_frequency_eV": 5.06, "resistivity_times_mean_free_path_along_best_axis_1e-16_ohm_m2": 15.9, "resistivity_times_mean_free_path_along_worst_axis_1e-16_ohm_m2": 37.7}, "ground_state": {"method": "r²SCAN+rVV10", "program": "dft", "energy_above_hull_meV_per_atom": 21, "magnetic_order": "none"}, "notes_on_the_results": {"notes": ["The plasma frequency is 5.06 eV along b, 4.56 at 5° from a and 3.32 at 5° from the normal to the ab plane, with a root mean square of 4.38. On their own k-mesh, these sums have 0.27 states per eV and atom at the Fermi level.", "The resistivity times λ is 15.9 × 10⁻¹⁶ Ω m² along b, 21.0 at 4° from a and 37.7 at 4° from the normal to the ab plane, with a harmonic mean of 21.9."]}, "run_times": {"this_property": ["r²SCAN+rVV10 single point with band energies, 8 runs (6 atoms, 280 k-points): from 9 s (bands at 140 k-points) to 35 s (bands at 1,332 k-points) on 16 vCPUs (AMD EPYC), summing to 2.7 min.", "BoltzTraP2, band interpolation and Boltzmann transport, 4 runs (6 atoms, 6 bands): from 9 s (369 irreducible k-points) to 50 s (2,664 irreducible k-points) on 4 vCPUs (AMD EPYC), summing to 79 s.", "Together these used 48 vCPU-minutes."]}}